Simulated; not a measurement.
{"formula": "Cs3AtCl2", "space_group": "P-3m1", "property": "spin–orbit splittings at the band edges", "method": {"name": "r²SCAN with spin–orbit coupling", "program": "dft", "known_error": "In our tests on 11 semiconductors with no atom heavier than tellurium, r²SCAN's split-off energies were typically 5% under the measured ones (in Carrier and Wei, arXiv:cond-mat/0403409), while its gaps are usually too narrow, and its spin splittings have had only one test against measurement (Sakano et al., arXiv:1205.3005)."}, "notes": ["The bands, and so the gap, were made self-consistent with spin–orbit coupling, with no atom moved.", "The crystal has an inversion, which with time reversal keeps every level twofold, so no band's spins are split.", "The remaining notes are on the crystal's structure and ground state.", "Nearly all the compounds of At from which the hull is built are copies of like elements' compounds, so a missing competing phase is likelier than usual.", "Spin–orbit coupling, left out unless a result names it, is strong in At. In our r²SCAN tests it raised four astatides' formation energies by 0.2 eV per At atom, lowered KAtF₄'s by as much, and narrowed the astatides' gaps by up to 0.9 eV.", "The gap in r²SCAN+rVV10 is typically 20 to 30% too narrow, by our tests.", "With spin–orbit coupling a gap in r²SCAN+rVV10 is usually too narrow, so it needn't be nearer the real one than the gap without."], "structure": {"cell": {"a": 5.099, "c": 12.467}, "sites": [["Cs", "1a", 0, 0, 0], ["Cs", "2d", "1/3", "2/3", 0.2999], ["At", "1b", 0, 0, 0.5], ["Cl", "2d", "1/3", "2/3", 0.8503]], "relaxed_in": "r²SCAN+rVV10", "starting_structure": "a guess, made by putting other elements into another crystal's structure, with its cell estimated from like compounds, by learned potentials and a fit to DFT's volumes"}, "values": {"r²SCAN_gap_without_the_coupling_eV": 3.9, "r²SCAN_gap_with_the_coupling_eV": 3.11, "valence_top_at": "Γ", "conduction_bottom_at": "Γ", "valence_spin_splitting_meV": 0, "valence_spin_splitting_coefficient_α_eV_Å": 0, "conduction_spin_splitting_meV": 0, "conduction_spin_splitting_coefficient_α_eV_Å": 0}, "ground_state": {"method": "r²SCAN+rVV10", "program": "dft", "energy_above_hull_meV_per_atom": 51, "magnetic_order": "none"}, "notes_on_the_results": {"notes": ["Without the coupling, the valence edge at Γ has three levels within 595 meV. With it, the second pair of levels there lies 489 meV lower than the first, and the third 2.41 eV lower. The closest fit to one threefold level has a split-off energy of 2.11 eV. That doesn't count as a value, since levels so far apart may be unrelated, and fit by chance.", "Without the coupling, the conduction edge isn't a threefold level that lies clear of the other bands, so it gets no split-off energy."]}, "run_times": {"this_property": ["r²SCAN single point, 2 runs (6 atoms): 11 s (144 k-points) and 13 s (50 k-points) on 4 vCPUs (Intel Xeon).", "r²SCAN single point with band energies, 2 runs (6 atoms, 50 k-points): 4 s (bands at 3 k-points) and 15 s (bands at 51 k-points) on 4 vCPUs.", "r²SCAN+SOC single point with band energies (6 atoms, 50 k-points, with a search for the band edges over many further k-points): 62 s on 16 vCPUs (Intel Xeon).", "Together these used 19 vCPU-minutes."]}}